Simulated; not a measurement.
{"formula": "ZnSnP2O7", "space_group": "P-1", "property": "band gap under pressure", "method": {"name": "r²SCAN, from cells of slightly less and more volume with the shape and atoms relaxed, at 0 K", "program": "dft", "known_error": "In our tests of r²SCAN on nine mostly stiff crystals without moments, the gap's dE/d ln V was on average 1.0 eV from the measured one and its dE/dP 7 meV per GPa, though a soft crystal's error per GPa can be many times that."}, "notes": ["The slopes leave out spin–orbit coupling, which can change them.", "The remaining notes are on the crystal's structure and ground state.", "The gap in r²SCAN is typically 20 to 30% too narrow, by our tests."], "caution": "Some of these results are doubtful; see the notes after them.", "values": {"gap_slope_with_pressure_meV_per_GPa": -54.0, "gap_slope_with_log_volume_eV": 1.06, "least_direct_gap_slope_with_log_volume_eV": 0.29, "hydrostatic_bulk_modulus_GPa": 19.7}, "structure": {"cell": {"a": 6.816, "b": 6.854, "c": 7.269, "alpha": 70.4, "beta": 85.64, "gamma": 73.87}, "sites": [["Zn", "2i", 0.2106, 0.4609, 0.0798], ["Sn", "2i", 0.268, 0.7786, 0.4065], ["P", "2i", 0.1834, 0.3092, 0.7083], ["P", "2i", 0.3653, 0.8359, 0.8269], ["O", "2i", 0.033, 0.28, 0.5862], ["O", "2i", 0.0809, 0.4106, 0.8653], ["O", "2i", 0.2146, 0.834, 0.6846], ["O", "2i", 0.318, 0.0767, 0.8363], ["O", "2i", 0.3329, 0.4303, 0.5905], ["O", "2i", 0.3338, 0.6959, 0.0335], ["O", "2i", 0.413, 0.2179, 0.2352]], "relaxed_in": "r²SCAN", "starting_structure": "a calculated one from the Materials Project"}, "ground_state": {"method": "r²SCAN", "program": "dft", "energy_above_hull_meV_per_atom": 39, "band_gap_eV": 4.13, "band_gap_with_spin_orbit_eV": 4.12, "magnetic_order": "none"}, "notes_on_the_results": {"notes": ["With 2% less and more volume (steps of 0.02 in ln V), and the shape and atoms relaxed, the pressure changes by +0.39 and −0.40 GPa, which is a bulk modulus of 19.7 GPa. Each 1% of volume changes a by 0.09%, b by −0.12% and c by 0.80%, and the angles too.", "The r²SCAN gap changes by −20 meV when squeezed and by +22 meV when stretched, so dE/d ln V is 1.06 eV and dE/dP is −54.0 meV per GPa.", "The least direct gap changes by −5 meV when squeezed and by +6 meV when stretched, so its dE/d ln V is 0.29 eV and its dE/dP is −14.6 meV per GPa.", "A slope of under 1 eV in the volume is within the method's error, so even its sign is unsure.", "The remaining notes are on the crystal's structure and ground state.", "Another structure of this formula, one from the Materials Project in space group P2_1/c, lies 7 meV per atom below the crystal."]}, "run_times": {"this_property": ["r²SCAN relaxation in a fixed cell, 11 runs (22 atoms, 140 k-points): from 17 s (2 steps) to 58 s (8 steps) on 16 vCPUs (AMD EPYC), summing to 7.3 min.", "r²SCAN single point with band energies, 3 runs (22 atoms, 36 k-points): from 8 s (bands at 86 k-points) to 16 s (bands at 85 k-points) on 16 vCPUs (AMD EPYC), summing to 36 s.", "Together these used 2.1 vCPU-hours."]}}